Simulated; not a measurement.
{"formula": "Ba5Ge2Si", "space_group": "I4/mcm", "property": "plasma frequency and Fermi velocity", "method": {"name": "r²SCAN", "program": "The DFT code and BoltzTraP2 26.3.1", "known_error": "In our tests on 28 metals, its plasma frequencies missed the measured ones by 13% in the median and were mostly too high, most of all in the magnets Fe and FeSn, at 1.7 and 2.6 times the measured."}, "notes": ["BoltzTraP2 interpolated the bands from 625 irreducible k-points. The sums over the Fermi surface are at 300 K, without spin–orbit coupling. The plasma frequency is Drude's, unscreened. All electrons are taken to have one mean free path λ, which isn't calculated. Correlations that make electrons heavier are left out."], "structure": {"cell": {"a": 8.578, "c": 16.509}, "sites": [["Ba", "4c", 0, 0, 0], ["Ba", "16l", 0.1827, 0.6827, 0.1417], ["Ge", "8h", 0.3934, 0.8934, 0], ["Si", "4a", 0, 0, 0.25]], "relaxed_in": "r²SCAN", "starting_structure": "a calculated one from the Alexandria database"}, "values": {"plasma_frequency_eV": 1.33, "rms_fermi_velocity_1e5_m_per_s": 2.74, "resistivity_times_mean_free_path_1e-16_ohm_m2": 89.0, "lowest_plasma_frequency_eV": 0.84, "highest_plasma_frequency_eV": 1.52, "resistivity_times_mean_free_path_along_best_axis_1e-16_ohm_m2": 71.2, "resistivity_times_mean_free_path_along_worst_axis_1e-16_ohm_m2": 178}, "ground_state": {"method": "r²SCAN", "program": "dft", "energy_above_hull_meV_per_atom": 50, "magnetic_order": "none"}, "notes_on_the_results": {"notes": ["The plasma frequency is 1.52 eV in the ab plane and 0.84 along c, with a root mean square of 1.33. On their own k-mesh, these sums have 0.34 states per eV and atom at the Fermi level.", "The resistivity times λ is 71.2 × 10⁻¹⁶ Ω m² in the ab plane and 178 along c, with a harmonic mean of 89.0."]}, "run_times": {"this_property": ["r²SCAN single point with band energies, 9 runs (16 atoms, 75 k-points): from 11 s (bands at 20 k-points) to 85 s (bands at 625 k-points) on 16 vCPUs (AMD EPYC), summing to 7.4 min.", "BoltzTraP2, band interpolation and Boltzmann transport, 5 runs (16 atoms, 5 bands): from 3 s (20 irreducible k-points) to 6 s (625 irreducible k-points) on 4 vCPUs (AMD EPYC), summing to 18 s.", "Together these used 2.0 vCPU-hours."]}}